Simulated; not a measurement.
{"material": "amorphous Si₉₅Zr₅ oxynitride with 40% N", "nominal_atomic_percent": {"N": 25.0, "O": 37.5, "Si": 35.63, "Zr": 1.88}, "how_its_cells_were_made": "The learned potential PET-MAD-S 1.6 cooled 6 melts of about 104 atoms (starting temperature 3800 to 4100 K) at 84 to 90 K/ps, with its pressure corrected to DFT's, to 45% of their starting temperature, and then to 300 K in a few ps. VASP, in r²SCAN+rVV10 without spin, then relaxed each glass's atoms and volume at 0 K. Springs kept the hot anions from pairing. So fast a quench leaves more disorder than a real glass has, and the composition may really crystallise or unmix.", "cell": "Number 1 of 6. One cell's values scatter about the glass's.", "atoms_in_the_cell": {"N": 26, "O": 39, "Si": 37, "Zr": 2}, "structure": {"method": "A learned potential's quench, last relaxed in r²SCAN+rVV10 by our DFT code.", "cubic_cell_side_angstrom": 10.956, "positions_angstrom": {"N": [[0.49, 9.9, 4.64], [4.04, 9.47, 1.01], [2.15, 10.49, 2.29], [0.72, 10.94, 9.13], [2.28, 7.63, 2.46], [5.86, 10.46, 10.43], [5.1, 5.13, 9.4], [7.4, 5.61, 7.59], [10.56, 0.97, 3.06], [8.44, 10.74, 1.42], [0.98, 2.67, 9.16], [2.76, 5.54, 3.68], [9.87, 4.24, 7.92], [0.41, 3.8, 4.18], [1.41, 9.37, 7.4], [9.57, 10.01, 7.37], [9.41, 1.61, 8.55], [6.26, 5.98, 2.87], [10.6, 9.28, 1.83], [6.05, 3.57, 4.33], [10.18, 1.76, 5.85], [4.97, 5.02, 6.39], [7.05, 1.51, 0.06], [8.91, 5.39, 4.98], [4.66, 8.33, 4.3], [2.0, 5.08, 1.11]], "O": [[8.62, 5.72, 1.48], [10.48, 8.67, 9.7], [10.5, 4.42, 0.21], [6.64, 3.52, 1.69], [4.61, 0.0, 3.41], [9.42, 6.87, 7.18], [3.49, 10.18, 9.24], [3.47, 3.43, 8.19], [5.47, 10.45, 5.86], [0.21, 6.5, 3.9], [6.61, 6.66, 0.22], [7.27, 1.18, 4.99], [7.11, 7.4, 5.58], [1.97, 7.71, 5.34], [8.83, 2.94, 3.9], [7.95, 3.09, 6.47], [2.3, 2.88, 2.59], [4.34, 4.23, 2.12], [4.12, 6.49, 0.84], [8.76, 9.64, 3.91], [3.28, 3.26, 5.01], [7.16, 0.48, 7.52], [5.27, 2.14, 6.42], [3.32, 3.31, 10.82], [3.01, 10.17, 5.4], [8.01, 3.99, 10.52], [10.57, 1.14, 0.19], [1.37, 3.78, 7.04], [7.89, 8.14, 1.94], [9.01, 2.53, 1.51], [9.1, 6.17, 9.77], [5.11, 2.19, 9.56], [4.35, 1.2, 1.05], [4.79, 7.91, 9.75], [2.57, 1.06, 7.5], [0.1, 6.88, 0.52], [8.39, 10.37, 9.7], [1.69, 8.82, 0.09], [1.07, 5.42, 9.36]], "Si": [[1.79, 6.95, 3.95], [2.99, 6.16, 1.97], [8.56, 0.13, 8.26], [5.82, 5.24, 7.79], [8.98, 5.68, 8.25], [9.4, 2.69, 7.17], [9.05, 5.12, 0.05], [4.46, 9.91, 4.7], [6.24, 0.83, 6.23], [3.84, 10.9, 1.99], [2.98, 3.69, 1.36], [1.7, 9.28, 5.71], [10.38, 5.21, 4.39], [8.23, 6.4, 6.11], [10.33, 2.34, 4.24], [9.66, 1.06, 1.53], [8.89, 9.36, 2.33], [0.58, 10.41, 2.98], [10.87, 1.4, 9.56], [0.52, 4.18, 8.43], [5.44, 1.15, 10.74], [5.14, 6.53, 10.54], [7.49, 10.83, 10.95], [7.55, 2.82, 4.88], [2.49, 8.99, 1.48], [2.19, 10.63, 8.34], [10.9, 9.59, 8.38], [5.85, 4.33, 2.79], [2.19, 3.87, 3.94], [4.82, 3.5, 5.6], [4.28, 3.58, 9.55], [0.12, 8.49, 0.27], [2.15, 2.57, 7.88], [0.77, 5.48, 0.04], [4.52, 9.44, 10.31], [7.69, 2.88, 0.69], [7.29, 6.66, 1.71]], "Zr": [[5.46, 6.7, 4.72], [9.68, 10.63, 5.38]]}}, "density": {"method": "The volume that VASP's r²SCAN+rVV10 gave after the learned potential's quench.", "known_error": "It was 4% from the measured density (root mean square) in 45 oxide glasses and dense films.", "g_per_cm3": 2.79}, "thermal_conductivity": {"method": "Calculated by the harmonic theory of Allen and Feldman, in r²SCAN+rVV10 without spin, by our plane-wave PAW DFT code. That relaxed the cell's atoms again at its volume, to 0.003 eV/Å, and found its force constants by perturbation theory, at 500 eV and Γ. They were interpolated to 4×4×4 wavevectors, with the long-ranged forces of the Born charges. A mode's diffusivity sums its couplings to the others by the heat flux, and we gave that sum's delta function a Gaussian's standard deviation of 1.6 meV, which is four spacings of the lower half of the modes. The modes have Bose–Einstein statistics, and the structure is frozen at every temperature. Anharmonicity, the long free paths of sound waves, any electrons' heat and a film's interfaces are left out.", "known_error": "It usually reads low, and it failed its check on films. For about 55 bulk oxide glasses at room temperature, it gave a median 0.8 of the measured value, and 0.65 to 1.1 for eight in ten. About a quarter of those were measured as diffusivities, which we multiplied by our own heat capacities. For 19 oxide and nitride films the median was 0.8 too, but that range was 0.5 to 1.6, and it predicted the changes between one laboratory's films no better than assuming none. In–Zn and In–Ga–Zn oxides read 0.45 to 0.75, and no oxide of Hf or Zr could be checked. Other temperatures are nearly unchecked, and the cold values can be much lower still, as Si₃N₄'s was at 100 K.", "at_300_k_w_per_m_k": 0.962, "along_x_y_and_z_at_300_k_w_per_m_k": [1.03, 0.905, 0.953], "by_temperature_w_per_m_k": {"100 K": 0.405, "150 K": 0.608, "200 K": 0.76, "250 K": 0.874, "300 K": 0.962, "400 K": 1.08, "500 K": 1.16, "600 K": 1.21}}, "dielectric_response": {"method": "Perturbation theory in r²SCAN+rVV10 by our DFT code, on a shifted 2×2×2 mesh, with the ions' part from the harmonic modes at Γ. One soft mode can dominate that part in a cell.", "known_error": "These weren't themselves checked against measurements. In 356 oxide cells both constants were a median 2% above those of a method in VASP, whose static constant erred by about 25% against measured oxides. That one was 1.6 to 1.8 times too high for five of nine films with much La or Zr, and only 0.4 to 0.6 of the four highest measured constants, those of Nb₂O₅, SrTa₂O₆, LaLuO₃ and a bismuth borate.", "electronic_dielectric_constant": 3.03, "static_dielectric_constant": 6.05, "mean_born_charges_e": {"N": -2.17, "O": -1.83, "Si": 3.24, "Zr": 3.86}}, "run_times": ["r²SCAN+rVV10 relaxation, perturbation theory with a field and Allen–Feldman sums in our DFT code (104 atoms): 400 s on 16 vCPUs (AMD EPYC)."]}